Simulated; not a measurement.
{"material": "amorphous SiO₂/largely crystalline HfO₂ with an oxide layer of In", "family": "dipole layers between amorphous silica and largely crystalline hafnia", "design": {"dopant": "In", "codopant": null, "share": 50}, "added_cations_1e14_per_cm2": {"In": 7.26}, "method": "Learned potentials made this structure. NEP89 quenched the two films, and PET-MAD relaxed them, and then, with every mass set to 25 u, melted the middle of the stack at 5000 K, held it at 3200 K for 4.5 ps, cooled it to 1400 K in 9 ps and then to 100 K, and relaxed it. r²SCAN at 500 eV (PAW, Γ point, dipole correction) then relaxed it for up to 12 steps, towards 0.12 eV/Å. Atoms tagged 0 stayed where the potentials put them, and those tagged 2 moved as one body. The undoped stacks' and crystalline oxides' values were calculated beforehand in the DFT code, with the same PAW files. A threshold shift is the vacuum step of a blank, which is the same stack with a layer of HfO₂, less this stack's.", "check_against_measurements": "This method missed its check: for six elements, differences between mean shifts were 0.32 V off, where 0.25 was allowed and predicting no change gives 0.44. That supports a large change's direction, and not its size. The other quantities are unchecked. No measured shift was compared for In.", "limits": "There is no silicon channel, gate metal or fixed charge, and the layer was put at the interface by hand. The potentials have no explicit long-range electrostatics. PET-MAD's energies favour large dipoles more than r²SCAN's do, so it probably exaggerates differences between layers. The slab's free faces can set its gap. The melt's height is fixed by an assumed volume for each oxide, which the added thickness mostly repeats.", "note": "This is one small glass. Its step scatters from glass to glass by 0.6 to 1.2 V, depending on the layer, so only the mean of many is a prediction. A state's shares are as the DFT code divides it among the atoms, and another division would give other shares.", "zero_of_the_shifts": "The blank only adds HfO₂ to HfO₂, which should shift nothing, yet its vacuum step lies 0.26 ± 0.05 V from that of the stack with no layer, for an unknown cause. So the zero of these shifts is unsure by about that much, and those from the blank were mostly more negative than the measured ones. This layer's mean shift is negative from the blank and positive from the stack with no layer, so the calculation doesn't show which way it moves a threshold.", "threshold_shift_of_all_cells_V": {"mean": -0.026, "standard_error": 0.066, "cells": 124, "mean_from_the_stack_with_no_layer": 0.25}, "r2SCAN": {"vacuum_step_hafnia_less_silica_eV": -2.201, "slab_gap_eV": 2.856, "highest_filled_state_shares": {"Si": 0.02, "O": 0.96, "Hf": 0.0, "In": 0.02}, "lowest_empty_state_shares": {"Si": 0.03, "O": 0.57, "Hf": 0.05, "In": 0.36}, "threshold_shift_V": 0.585, "largest_force_left_eV_per_angstrom": 0.091, "dopants": {"In": {"effective_coordination_number": 4.53, "oxygen_bond_angstrom": 2.128, "share_of_its_oxygens_on_Si": 0.38, "share_of_its_oxygens_on_Hf": 0.54}}, "Si_O_Si_bridges": 43, "oxygens_on_one_Si": 10, "O_O_bonds": 0}, "structure_from_the_learned_potentials": {"cell_angstrom": [10.5, 10.5, 29.0], "elements": "Si O Si O O O O O O Si O O O O Si Si O Si O Si O O O O Si O Si Si O O Si O O Si Si Si O O O Si O Si O O O Si Si Si Si O O O O O O O O O O O Si Si O O Si O O Si O O O O Hf O O O O O O O O O O O Hf Hf Hf O Hf O O O O O Hf Hf O O Hf O Hf O O O Hf O O O O Hf Hf O O Hf O O O O Hf Hf O O Hf Hf O O Hf O O Hf O O O Hf Hf O O O Hf O Hf O Hf O O O In O O In O O In In O In O O O O In In O In", "tags": "11101010110010101110000110000110000010011010110111100110111000100001110011112122211211121222111221212222121122212221211121121112211112211221222211111111111111111111", "positions_angstrom": [[3.468, 9.87, 11.717], [8.854, 2.328, 11.944], [0.388, 10.299, 11.665], [9.895, 1.526, 6.285], [6.207, 2.437, 12.237], [2.95, 8.216, 5.563], [1.875, 9.763, 11.869], [3.954, 6.67, 8.988], [10.421, 3.25, 13.73], [9.822, 2.596, 15.158], [7.539, 0.433, 5.517], [5.524, 9.154, 5.488], [1.966, 7.144, 11.725], [8.316, 4.594, 7.929], [7.997, 9.386, 11.616], [4.426, 3.384, 8.811], [3.802, 3.456, 12.816], [7.224, 4.527, 9.09], [0.901, 2.677, 10.957], [0.412, 2.685, 6.828], [1.203, 8.597, 7.474], [1.874, 0.763, 8.453], [1.94, 2.366, 6.412], [7.294, 5.94, 9.837], [6.476, 6.95, 10.756], [10.326, 4.081, 6.263], [7.068, 9.426, 5.958], [8.041, 10.284, 8.558], [0.317, 2.795, 8.457], [5.936, 8.095, 9.753], [10.427, 2.422, 12.305], [9.375, 7.399, 7.509], [2.1, 6.208, 7.058], [9.219, 7.242, 5.891], [4.06, 9.236, 6.218], [2.875, 1.327, 7.263], [3.729, 6.174, 14.601], [3.12, 4.274, 8.483], [8.546, 5.795, 5.566], [7.547, 3.283, 11.785], [4.165, 8.998, 12.946], [1.636, 7.568, 6.285], [7.612, 7.762, 11.66], [5.764, 4.244, 8.458], [7.486, 3.388, 10.17], [4.619, 2.434, 11.866], [8.265, 1.59, 6.394], [4.44, 8.216, 9.194], [0.764, 6.751, 10.718], [4.417, 2.937, 10.349], [7.729, 10.084, 10.155], [0.289, 7.352, 5.358], [3.415, 0.221, 6.219], [10.108, 5.996, 11.521], [0.15, 0.454, 10.21], [9.588, 9.929, 8.222], [7.629, 4.646, 12.601], [3.728, 9.175, 10.284], [7.286, 9.997, 12.949], [7.849, 1.303, 7.972], [10.303, 8.498, 8.272], [2.657, 5.803, 8.532], [1.428, 5.825, 9.555], [7.112, 9.356, 7.59], [8.732, 4.411, 6.385], [4.313, 8.902, 7.769], [8.168, 8.371, 5.357], [0.886, 1.723, 9.529], [0.329, 0.936, 12.801], [0.129, 8.014, 9.804], [4.19, 2.051, 7.908], [7.878, 3.098, 5.892], [4.252, 10.118, 17.933], [9.689, 1.002, 15.205], [0.841, 5.816, 19.945], [1.071, 8.681, 16.445], [0.802, 4.218, 23.642], [6.044, 0.886, 17.805], [4.304, 4.218, 23.642], [0.803, 9.467, 23.643], [9.555, 1.809, 21.633], [4.275, 0.883, 19.835], [0.306, 3.185, 16.283], [7.803, 9.466, 23.642], [7.685, 9.76, 18.026], [4.437, 4.738, 17.915], [6.254, 7.09, 19.48], [4.305, 9.466, 23.642], [2.41, 7.115, 19.524], [6.054, 9.784, 21.823], [6.052, 1.811, 21.633], [9.555, 9.783, 21.822], [8.063, 8.239, 19.31], [6.983, 10.3, 15.711], [1.31, 4.416, 17.384], [2.553, 8.316, 23.213], [4.3, 7.026, 23.58], [1.029, 5.99, 16.052], [9.554, 3.067, 23.215], [2.46, 0.793, 17.838], [4.304, 5.652, 22.112], [7.806, 4.217, 23.643], [7.806, 7.025, 23.583], [4.305, 1.777, 23.589], [9.517, 6.785, 19.483], [2.553, 4.536, 21.824], [4.075, 9.218, 16.106], [5.762, 8.879, 18.555], [9.554, 4.531, 21.82], [6.054, 3.066, 23.216], [9.554, 8.316, 23.214], [7.756, 0.508, 19.971], [0.804, 7.025, 23.587], [4.305, 0.404, 22.117], [2.548, 7.062, 21.629], [2.914, 6.273, 17.769], [0.804, 1.776, 23.588], [4.894, 1.593, 14.88], [9.903, 7.185, 15.997], [0.929, 9.836, 18.081], [2.556, 1.814, 21.634], [5.291, 3.61, 19.238], [9.502, 1.808, 19.446], [2.554, 3.068, 23.217], [0.862, 0.598, 19.989], [0.492, 8.207, 19.172], [2.378, 2.003, 19.491], [6.055, 4.534, 21.824], [6.055, 7.06, 21.631], [6.229, 1.978, 19.532], [7.781, 5.821, 20.054], [0.521, 2.974, 18.926], [9.393, 5.85, 17.7], [7.805, 0.402, 22.115], [0.803, 5.653, 22.113], [9.569, 0.29, 18.082], [6.135, 6.011, 17.809], [7.804, 1.775, 23.585], [0.805, 0.404, 22.116], [9.643, 8.004, 14.164], [7.806, 5.651, 22.113], [9.557, 7.059, 21.631], [6.054, 8.317, 23.213], [2.555, 9.788, 21.825], [5.36, 6.298, 11.674], [4.062, 0.872, 11.908], [8.737, 9.833, 14.58], [2.889, 8.932, 18.813], [8.286, 3.122, 15.6], [2.732, 7.414, 15.949], [4.334, 6.238, 19.908], [3.068, 3.971, 16.462], [8.831, 6.249, 13.055], [6.622, 1.924, 15.953], [8.732, 8.65, 16.759], [4.148, 3.732, 14.762], [9.597, 9.366, 11.921], [7.948, 2.852, 18.782], [2.78, 3.852, 18.869], [8.494, 5.972, 15.153], [5.228, 10.075, 14.432], [7.653, 4.896, 16.716], [5.722, 3.9, 16.325], [3.686, 6.788, 12.66]]}, "structure_after_r2SCAN": {"cell_angstrom": [10.5, 10.5, 29.0], "elements": "Si O Si O O O O O O Si O O O O Si Si O Si O Si O O O O Si O Si Si O O Si O O Si Si Si O O O Si O Si O O O Si Si Si Si O O O O O O O O O O O Si Si O O Si O O Si O O O O Hf O O O O O O O O O O O Hf Hf Hf O Hf O O O O O Hf Hf O O Hf O Hf O O O Hf O O O O Hf Hf O O Hf O O O O Hf Hf O O Hf Hf O O Hf O O Hf O O O Hf Hf O O O Hf O Hf O Hf O O O In O O In O O In In O In O O O O In In O In", "tags": "11101010110010101110000110000110000010011010110111100110111000100001110011112122211211121222111221212222121122212221211121121112211112211221222211111111111111111111", "positions_angstrom": [[3.469, 9.804, 11.697], [8.965, 2.297, 11.884], [0.449, 10.331, 11.646], [9.895, 1.526, 6.285], [6.295, 2.266, 12.141], [2.95, 8.216, 5.563], [1.876, 9.666, 11.863], [3.954, 6.67, 8.988], [10.558, 3.323, 13.598], [10.059, 2.595, 15.024], [7.539, 0.433, 5.517], [5.524, 9.154, 5.488], [1.891, 7.052, 11.77], [8.316, 4.594, 7.929], [8.01, 9.387, 11.594], [4.426, 3.384, 8.811], [3.927, 3.391, 12.757], [7.228, 4.523, 9.08], [1.01, 2.711, 10.869], [0.412, 2.685, 6.828], [1.203, 8.597, 7.474], [1.874, 0.763, 8.453], [1.94, 2.366, 6.412], [7.343, 5.947, 9.8], [6.533, 6.965, 10.706], [10.326, 4.081, 6.263], [7.068, 9.426, 5.958], [8.041, 10.284, 8.558], [0.317, 2.795, 8.457], [5.948, 8.111, 9.734], [10.55, 2.466, 12.205], [9.375, 7.399, 7.509], [2.1, 6.208, 7.058], [9.219, 7.242, 5.891], [4.06, 9.236, 6.218], [2.875, 1.327, 7.263], [4.02, 6.111, 14.417], [3.12, 4.274, 8.483], [8.546, 5.795, 5.566], [7.603, 3.186, 11.743], [4.203, 8.909, 12.868], [1.636, 7.568, 6.285], [7.673, 7.77, 11.607], [5.764, 4.244, 8.458], [7.525, 3.379, 10.146], [4.695, 2.336, 11.813], [8.265, 1.59, 6.394], [4.45, 8.204, 9.174], [0.722, 6.717, 10.698], [4.462, 2.882, 10.323], [7.74, 10.097, 10.155], [0.289, 7.352, 5.358], [3.415, 0.221, 6.219], [10.053, 5.911, 11.43], [0.169, 0.466, 10.197], [9.588, 9.929, 8.222], [7.608, 4.508, 12.636], [3.692, 9.128, 10.253], [7.277, 9.959, 12.933], [7.849, 1.303, 7.972], [10.303, 8.498, 8.272], [2.657, 5.803, 8.532], [1.419, 5.834, 9.534], [7.112, 9.356, 7.59], [8.732, 4.411, 6.385], [4.313, 8.902, 7.769], [8.168, 8.371, 5.357], [0.915, 1.722, 9.497], [0.542, 1.016, 12.718], [0.103, 8.023, 9.823], [4.19, 2.051, 7.908], [7.878, 3.098, 5.892], [4.559, 10.17, 17.645], [9.977, 0.992, 15.044], [1.164, 5.909, 19.707], [1.385, 8.719, 16.156], [1.126, 4.303, 23.375], [6.306, 0.959, 17.574], [4.628, 4.303, 23.375], [1.127, 9.552, 23.376], [9.879, 1.894, 21.366], [4.586, 0.95, 19.587], [0.535, 3.226, 16.13], [8.128, 9.551, 23.375], [7.996, 9.819, 17.768], [4.71, 4.786, 17.705], [6.562, 7.16, 19.217], [4.629, 9.552, 23.376], [2.721, 7.207, 19.271], [6.378, 9.869, 21.556], [6.376, 1.896, 21.366], [9.879, 9.868, 21.555], [8.356, 8.315, 19.088], [7.329, 10.255, 15.643], [1.557, 4.493, 17.203], [2.877, 8.401, 22.946], [4.624, 7.112, 23.313], [1.341, 6.012, 15.769], [9.879, 3.152, 22.948], [2.763, 0.846, 17.565], [4.628, 5.737, 21.845], [8.13, 4.302, 23.376], [8.13, 7.11, 23.316], [4.629, 1.862, 23.323], [9.838, 6.888, 19.244], [2.878, 4.621, 21.557], [4.392, 9.177, 15.886], [6.068, 8.941, 18.298], [9.879, 4.616, 21.553], [6.378, 3.151, 22.949], [9.879, 8.401, 22.947], [8.073, 0.631, 19.704], [1.128, 7.11, 23.32], [4.63, 0.49, 21.85], [2.872, 7.147, 21.362], [3.195, 6.336, 17.538], [1.129, 1.861, 23.322], [5.11, 1.501, 14.73], [10.178, 7.131, 15.799], [1.226, 9.886, 17.762], [2.88, 1.899, 21.368], [5.594, 3.682, 19.04], [9.816, 1.877, 19.172], [2.878, 3.153, 22.95], [1.159, 0.676, 19.723], [0.814, 8.284, 18.9], [2.688, 2.047, 19.228], [6.379, 4.619, 21.558], [6.379, 7.145, 21.364], [6.505, 2.044, 19.272], [8.111, 5.892, 19.79], [0.823, 3.054, 18.728], [9.846, 5.798, 17.539], [8.129, 0.487, 21.848], [1.128, 5.738, 21.846], [9.879, 0.372, 17.828], [6.456, 6.023, 17.598], [8.128, 1.86, 23.318], [1.13, 0.489, 21.849], [9.74, 7.897, 14.002], [8.13, 5.736, 21.846], [9.881, 7.144, 21.364], [6.378, 8.402, 22.946], [2.879, 9.873, 21.559], [5.439, 6.265, 11.613], [4.08, 0.8, 11.865], [9.018, 9.8, 14.445], [3.19, 9.01, 18.539], [8.526, 3.073, 15.458], [3.03, 7.427, 15.699], [4.644, 6.312, 19.657], [3.314, 3.999, 16.298], [8.871, 6.076, 13.041], [6.854, 1.906, 15.696], [9.155, 8.651, 16.637], [4.429, 3.821, 14.62], [9.59, 9.52, 12.009], [8.252, 2.97, 18.446], [3.069, 3.92, 18.687], [8.72, 5.866, 15.14], [5.474, 10.019, 14.209], [8.002, 4.728, 16.771], [5.969, 3.88, 16.165], [3.71, 6.715, 12.494]]}, "run_times": ["melt and quench of 2 cells with the learned potential PET-MAD, 64 runs (164 atoms): 2,241 to 4,167 s each on 4 vCPUs (AMD EPYC, Intel Xeon).", "r²SCAN relaxation, 127 runs (164 atoms): 98 to 1,196 s each on 16 vCPUs (AMD EPYC, Intel Xeon).", "HSE06 single point, 4 runs (164 atoms): 420 to 508 s each on 16 vCPUs (AMD EPYC)."]}